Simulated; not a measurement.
{"formula": "BaLa2In2S7", "space_group": "Pbam", "property": "the gap and the moments in a hybrid functional", "method": {"name": "a hybrid functional, starting from the crystal as relaxed in r²SCAN", "program": "dft", "settings": {"hybrid": "PBE0"}, "run_in": "PBE0", "as_run": ["The DFT code calculated the crystal as relaxed in r²SCAN, with no atom moved, in PBE0, which has 25% exact exchange at every range, with the rest of exchange and correlation from PBE."], "in_general": "Bands and any moments are made self-consistent in the hybrid from the ground state's magnetic order, with atoms held and without spin–orbit coupling. The less a crystal screens, the more exact exchange it needs. In our tests against 125 nonmagnetic solids' measured gaps, HSE06 was mostly nearer where PBE0 gave under 5 eV, which averaged 0.5 too wide. PBE0 was nearer above. Beyond 6.5 eV both fell short. The DFT code gives the levels and the moments, and our own scripts find the band edges among them."}, "notes": ["The DFT code calculated the crystal as relaxed in r²SCAN, with no atom moved, in PBE0, which has 25% exact exchange at every range, with the rest of exchange and correlation from PBE."], "values": {"band_gap_by_PBE0_in_eV": 2.91}, "structure": {"cell": {"a": 11.678, "b": 12.505, "c": 4.09}, "sites": [["Ba", "2a", 0, 0, 0], ["La", "4g", 0.1195, 0.3551, 0], ["In", "4h", 0.2087, 0.6212, 0.5], ["S", "2d", 0, 0.5, 0.5], ["S", "4g", 0.1402, 0.7141, 0], ["S", "4h", 0.0861, 0.1944, 0.5], ["S", "4h", 0.2136, 0.9373, 0.5]], "relaxed_in": "r²SCAN", "starting_structure": "a calculated one from the Open Quantum Materials Database"}, "notes_on_the_results": {"notes": ["Band gap (PBE0): 2.91 eV, direct, at Γ. r²SCAN's own gap is 1.77 eV, and direct."]}, "run_times": {"this_calculation": ["PBE0 single point with band energies (24 atoms, 24 k-points, bands at 4 k-points): 45 s on 32 vCPUs (AMD EPYC)."]}}